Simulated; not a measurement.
{"formula": "Fe7(PO4)6", "space_group": "P-1", "property": "band gap and magnetic moments under pressure", "method": {"name": "r²SCAN+U (U = 2.5 eV on Fe), from cells of slightly less and more volume with the shape and atoms relaxed, at 0 K", "program": "dft", "known_error": "In our tests of r²SCAN on nine mostly stiff crystals without moments, the gap's dE/d ln V was on average 1.0 eV from the measured one and its dE/dP 7 meV per GPa, though a soft crystal's error per GPa can be many times that, and those tests say nothing of a magnet's slopes."}, "notes": ["The remaining notes are on the crystal's structure and ground state.", "In our tests on oxides, the gap in r²SCAN with a U missed measured ones by 0.5 eV on average, and was about as often too wide as too narrow.", "r²SCAN+U can choose the wrong magnetic order, or give one to a crystal that really has none."], "caution": "Some of these results are doubtful; see the notes after them.", "values": {"gap_slope_with_pressure_meV_per_GPa": null, "gap_slope_with_log_volume_eV": null, "least_direct_gap_slope_with_log_volume_eV": null, "log_moment_slope_with_log_volume": 0.04, "hydrostatic_bulk_modulus_GPa": 116}, "structure": {"cell": {"a": 6.39, "b": 7.972, "c": 9.355, "alpha": 105.17, "beta": 108.33, "gamma": 101.52}, "sites": [["Fe", "1a", 0, 0, 0], ["Fe", "2i", 0.0446, 0.7228, 0.5294], ["Fe", "2i", 0.2817, 0.8108, 0.289], ["Fe", "2i", 0.3834, 0.4527, 0.1142], ["P", "2i", 0.0931, 0.5949, 0.8335], ["P", "2i", 0.2289, 0.1515, 0.7679], ["P", "2i", 0.3992, 0.2314, 0.3699], ["O", "2i", 0.0203, 0.1901, 0.6572], ["O", "2i", 0.0661, 0.5508, 0.6552], ["O", "2i", 0.1152, 0.7892, 0.9177], ["O", "2i", 0.1219, 0.5331, 0.1618], ["O", "2i", 0.2107, 0.9523, 0.7048], ["O", "2i", 0.2256, 0.2018, 0.9394], ["O", "2i", 0.2505, 0.2803, 0.4628], ["O", "2i", 0.2766, 0.0383, 0.2406], ["O", "2i", 0.3092, 0.5412, 0.9163], ["O", "2i", 0.3668, 0.7617, 0.5073], ["O", "2i", 0.4479, 0.365, 0.2852], ["O", "2i", 0.4559, 0.2699, 0.773]], "relaxed_in": "r²SCAN+U (U = 2.5 eV on Fe)", "starting_structure": "a calculated one from the Materials Project"}, "ground_state": {"method": "r²SCAN+U", "program": "dft", "energy_above_hull_meV_per_atom": 0, "band_gap_eV": 1.0, "magnetic_order": "antiferromagnetic"}, "notes_on_the_results": {"notes": ["With 2% less and more volume (steps of 0.02 in ln V), and the shape and atoms relaxed, in the same magnetic order, the pressure changes by +2.43 and −2.21 GPa, which is a bulk modulus of 116 GPa. Each 1% of volume changes a by 0.23%, b by 0.28% and c by 0.37%, and the angles too.", "The r²SCAN+U gap changes by −51 meV when squeezed and by +29 meV when stretched. Those make no single slope. The squeezed side alone gives a dE/d ln V of 2.55 eV and the stretched side 1.45, and neither counts as a result.", "The least direct gap changes by −51 meV when squeezed and by +29 meV when stretched. Those make no single slope. The squeezed side alone gives a dE/d ln V of 2.55 eV and the stretched side 1.45, and neither counts as a result.", "The integral of the spin density's size, which is 0.85 μB per atom, changes by −0.07% when squeezed and by +0.08% when stretched, so d ln m/d ln V is 0.04."]}, "run_times": {"this_property": ["r²SCAN+U relaxation in a fixed cell, 11 runs (74 atoms, 48 k-points, spin-polarised): from 6.8 min (4 steps) to 13 min (7 steps) on 16 vCPUs (AMD EPYC), summing to 1.8 h.", "r²SCAN+U single point with band energies, 3 runs (74 atoms, 48 k-points, bands at 29 k-points, spin-polarised): 1.9 to 3.1 min each on 16 vCPUs, summing to 7.3 min.", "Together these used 31 vCPU-hours."]}}